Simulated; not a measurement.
{"material": "amorphous Hf₆₇Al₃₃ oxide", "family": "amorphous high-κ oxides", "design": {"base": "Hf", "second": "Al", "second_percent": 33, "third": null, "third_percent": 0, "fourth": null, "fourth_percent": 0, "nitrogen": 0}, "nominal_atomic_percent": {"Al": 11.64, "Hf": 23.63, "O": 64.73}, "method": "One cell of this glass, which learned potentials quenched from the melt and DFT then relaxed. One cell's values scatter about the glass's. Springs kept the hot anions from pairing. So fast a quench leaves more disorder than a real glass has, and the composition may really crystallise or unmix. VASP then calculated the cells in r²SCAN+rVV10 at one k-point, without spin. A cell counts as relaxed if no force is over 0.15 eV/Å. A learned potential proposes how the ions follow a strain or a field, and directions in which it slides are pinned. That can leave one cell's modulus a fifth too high. The moduli are Voigt's averages, an upper bound. Neighbours are counted within 1.32 times the cation's usual distance to its three nearest anions, and their means are over the cations. The mean bond length averages each kind of bond's median. The formation energy is from the elements' crystals and molecules, whose runs had their own cutoff and k-meshes, with no correction. The electrons' responses are plain r²SCAN's. The spectrum is of independent electrons on a finer mesh, with the empty bands raised by HSE06's shift. Tauc's line is fitted where α is 30,000 to 200,000 per cm, and no gap is given where it ends well below the cells' lowest transitions. The index is at 633 nm, from ε∞ in a finite field, with that spectrum's dispersion.", "check_against_measurements": {"summary": "Against measurements on dense films and bulk glasses of oxides and oxynitrides, this method's mean error, and its root-mean-square error in a change, were: density 1% low and 5% (45 cases); Young's modulus 18% low and 21% (29 cases); index 1% high and 3% (34 cases); dielectric constant κ 3% low and 37% (76 cases); Tauc gap 13% low and 23% (31 cases, and 1 with no value). Over amorphous materials of all sorts, they were 1% high and 2% for 50 bond lengths, and 1% high and 13% for 53 coordination numbers. No formation energy or thermal conductivity was compared.", "properties": {"density": {"bar": "met", "least_change_taken_as_resolved": "12%"}, "Young's modulus": {"bar": "missed, with an error in a change of 21% (23% among films), against a bar of 11% and 64% for predicting no change", "least_change_taken_as_resolved": "26%"}, "refractive index": {"bar": "missed, with an error in a change of 4.1% among films, against a bar of 3.5% and 19% for predicting no change", "least_change_taken_as_resolved": "7%"}, "dielectric constant κ": {"bar": "missed, with an error in a change of 37% (45% among films), against a bar of 15% and 90% for predicting no change", "least_change_taken_as_resolved": "57%"}, "Tauc gap": {"bar": "missed, with an error in a change of 23%, against a bar of 9% and 39% for predicting no change", "least_change_taken_as_resolved": "26%"}, "mean bond length": {"bar": "missed, with an error in a change of 2.7% among films, against a bar of 2% and 22% for predicting no change", "least_change_taken_as_resolved": "4%"}, "mean coordination number": {"bar": "missed, with an error in a change of 13% (15% among films), against a bar of 10% and 69% for predicting no change", "least_change_taken_as_resolved": "17%"}}}, "atoms_in_the_cell": {"Al": 12, "Hf": 24, "O": 66}, "density_g_per_cm3": 7.764, "youngs_modulus_gpa": 129.844, "mean_coordination": 5.722, "mean_bond_length_angstrom": 2.021, "formation_energy_ev_per_atom": -3.564, "static_dielectric_constant": 14.432, "refractive_index": 1.973, "tauc_gap_ev": 5.673, "bulk_modulus_gpa": 122.541, "shear_modulus_gpa": 49.057, "electronic_dielectric_constant": 3.795, "hse06_gap_between_levels_at_gamma_ev": 5.647, "failures": [], "structure_from_the_learned_potential": {"cubic_cell_side_angstrom": 10.687, "positions_angstrom": {"Al": [[9.391, 3.9, 10.48], [3.387, 4.191, 1.534], [10.636, 6.388, 8.822], [6.906, 1.743, 10.374], [3.396, 6.758, 4.439], [9.514, 7.942, 0.617], [4.738, 0.557, 5.885], [8.018, 10.2, 9.291], [6.356, 4.34, 10.025], [2.196, 0.424, 8.49], [3.004, 3.492, 9.157], [8.86, 0.79, 3.358]], "Hf": [[0.859, 0.497, 5.209], [5.568, 7.946, 6.245], [6.626, 8.921, 3.362], [10.446, 0.827, 0.334], [2.685, 5.402, 7.104], [1.635, 8.9, 10.511], [3.232, 9.851, 3.396], [4.932, 9.621, 9.014], [7.041, 7.125, 9.723], [5.988, 1.447, 3.073], [5.775, 3.05, 7.254], [0.285, 3.275, 7.894], [8.392, 1.291, 6.261], [8.619, 8.423, 6.641], [1.213, 6.401, 1.787], [2.437, 8.431, 6.863], [4.521, 7.136, 1.29], [10.64, 6.093, 4.984], [8.2, 5.153, 7.065], [8.431, 5.669, 2.338], [0.733, 3.187, 2.415], [5.704, 4.818, 4.11], [3.443, 1.22, 0.752], [2.972, 2.916, 4.861]], "O": [[1.705, 4.682, 8.789], [6.508, 8.447, 8.114], [9.543, 0.126, 4.846], [2.746, 7.214, 0.411], [5.042, 2.885, 4.094], [3.717, 3.244, 0.078], [5.392, 8.258, 10.436], [4.019, 7.065, 7.233], [9.769, 4.808, 8.99], [1.949, 6.722, 5.543], [1.795, 3.757, 6.326], [4.143, 2.171, 6.484], [9.081, 7.091, 8.15], [3.038, 0.725, 4.941], [8.289, 8.746, 10.225], [8.107, 3.058, 7.263], [9.877, 4.319, 1.456], [5.8, 1.643, 1.071], [0.984, 2.281, 4.254], [9.916, 1.576, 2.212], [10.223, 4.961, 6.581], [6.462, 4.467, 5.969], [1.312, 7.04, 7.877], [0.921, 10.617, 9.582], [2.803, 3.185, 2.817], [4.852, 8.767, 2.45], [10.069, 7.157, 2.2], [3.74, 0.58, 9.519], [8.514, 0.822, 10.384], [3.582, 8.544, 5.066], [4.554, 9.794, 6.976], [4.03, 0.845, 2.563], [2.701, 9.928, 1.151], [10.398, 1.735, 6.725], [3.692, 4.967, 5.039], [2.853, 9.061, 8.842], [2.704, 7.27, 2.887], [1.303, 9.865, 3.821], [1.648, 10.329, 6.936], [7.199, 7.318, 2.43], [0.275, 7.204, 10.415], [7.144, 9.037, 5.314], [4.444, 5.334, 2.305], [7.315, 6.824, 6.344], [5.713, 5.799, 0.08], [2.015, 2.179, 8.474], [7.002, 4.36, 2.725], [5.908, 2.8, 9.243], [0.859, 5.146, 3.426], [7.555, 10.52, 2.609], [7.714, 3.431, 0.027], [5.382, 10.578, 4.314], [10.159, 7.948, 5.588], [1.503, 1.791, 1.03], [6.396, 0.199, 9.431], [7.741, 1.828, 4.279], [5.291, 6.862, 4.487], [6.967, 5.312, 8.658], [4.15, 4.279, 8.038], [6.366, 1.171, 6.602], [10.524, 9.479, 0.83], [10.358, 2.553, 9.81], [8.625, 10.28, 7.608], [1.76, 4.662, 1.059], [8.454, 6.382, 0.297], [8.855, 5.626, 4.304]]}}, "structure_relaxed_by_dft": {"cubic_cell_side_angstrom": 10.66, "positions_angstrom": {"Al": [[9.371, 3.884, 10.452], [3.388, 4.183, 1.521], [10.596, 6.372, 8.806], [6.888, 1.731, 10.356], [3.382, 6.739, 4.417], [9.48, 7.922, 0.64], [4.718, 0.56, 5.873], [7.992, 10.173, 9.28], [6.337, 4.317, 9.989], [2.195, 0.413, 8.47], [3.001, 3.472, 9.129], [8.834, 0.785, 3.346]], "Hf": [[0.854, 0.504, 5.197], [5.545, 7.935, 6.221], [6.603, 8.895, 3.351], [10.43, 0.822, 0.335], [2.685, 5.407, 7.109], [1.63, 8.865, 10.481], [3.215, 9.814, 3.38], [4.919, 9.589, 8.985], [7.042, 7.094, 9.672], [5.963, 1.443, 3.069], [5.766, 3.047, 7.233], [0.287, 3.271, 7.868], [8.367, 1.284, 6.239], [8.581, 8.417, 6.636], [1.205, 6.375, 1.759], [2.415, 8.418, 6.833], [4.529, 7.122, 1.27], [10.618, 6.083, 4.964], [8.177, 5.141, 7.0], [8.411, 5.634, 2.339], [0.74, 3.173, 2.409], [5.686, 4.811, 4.086], [3.451, 1.22, 0.755], [2.966, 2.919, 4.853]], "O": [[1.707, 4.672, 8.777], [6.51, 8.442, 8.085], [9.515, 0.117, 4.831], [2.744, 7.181, 0.392], [5.028, 2.881, 4.094], [3.719, 3.239, 0.071], [5.393, 8.233, 10.401], [4.013, 7.06, 7.226], [9.751, 4.792, 8.971], [1.944, 6.707, 5.535], [1.794, 3.765, 6.315], [4.127, 2.172, 6.473], [9.034, 7.074, 8.147], [3.02, 0.723, 4.937], [8.267, 8.72, 10.207], [8.078, 3.054, 7.23], [9.86, 4.315, 1.453], [5.765, 1.642, 1.068], [0.99, 2.29, 4.249], [9.896, 1.582, 2.212], [10.207, 4.961, 6.568], [6.438, 4.461, 5.936], [1.295, 7.035, 7.868], [0.915, 10.579, 9.552], [2.811, 3.175, 2.803], [4.839, 8.755, 2.429], [10.033, 7.134, 2.224], [3.737, 0.581, 9.494], [8.494, 0.823, 10.366], [3.574, 8.516, 5.05], [4.531, 9.771, 6.955], [4.012, 0.845, 2.573], [2.701, 9.898, 1.145], [10.374, 1.731, 6.695], [3.684, 4.969, 5.021], [2.844, 9.05, 8.814], [2.689, 7.255, 2.871], [1.286, 9.826, 3.813], [1.627, 10.302, 6.919], [7.157, 7.274, 2.422], [0.266, 7.171, 10.409], [7.137, 9.031, 5.297], [4.434, 5.328, 2.301], [7.285, 6.819, 6.323], [5.694, 5.775, 0.062], [2.011, 2.168, 8.447], [6.983, 4.32, 2.704], [5.899, 2.773, 9.213], [0.865, 5.126, 3.416], [7.532, 10.495, 2.592], [7.697, 3.417, 0.026], [5.362, 10.541, 4.309], [10.132, 7.929, 5.596], [1.506, 1.784, 1.021], [6.373, 0.194, 9.424], [7.721, 1.824, 4.272], [5.281, 6.86, 4.462], [6.957, 5.277, 8.617], [4.153, 4.272, 8.021], [6.347, 1.161, 6.582], [10.499, 9.447, 0.836], [10.337, 2.54, 9.787], [8.607, 10.263, 7.604], [1.756, 4.636, 1.048], [8.432, 6.36, 0.309], [8.812, 5.594, 4.328]]}}, "run_times": ["melt and quench on the learned potential PET-MAD-S 1.6 (with VASP's single points, to correct its pressure), 6 runs (102 atoms): 4,444 to 5,079 s each on 4 vCPUs (AMD EPYC).", "r²SCAN+rVV10 relaxation in VASP, 6 runs (102 atoms): 190 to 485 s each on 16 vCPUs (AMD EPYC, Intel Xeon).", "r²SCAN response to a field in VASP, 4 runs (102 atoms): 680 to 2,172 s each on 16 vCPUs (AMD EPYC, Intel Xeon).", "r²SCAN+rVV10 force constants in VASP, 4 runs (102 atoms): 431 to 761 s each on 16 vCPUs (AMD EPYC).", "r²SCAN+rVV10 elastic constants in VASP, 5 runs (102 atoms): 866 to 2,254 s each on 16 vCPUs (AMD EPYC, Intel Xeon).", "HSE06 levels in VASP, 4 runs (102 atoms): 138 to 263 s each on 16 vCPUs (AMD EPYC, Intel Xeon).", "r²SCAN optical spectrum in VASP, 4 runs (102 atoms): 294 to 1,112 s each on 16 vCPUs (AMD EPYC).", "r²SCAN+rVV10 elastic constants in VASP, with no result: 1,094 s on 16 vCPUs (AMD EPYC)."]}